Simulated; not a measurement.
{"formula": "Na2Mn3Br8", "space_group": "R-3m", "property": "electric field gradients and quadrupole couplings", "method": {"name": "r²SCAN+U+rVV10 (U = 1.7 eV on Mn)", "program": "dft", "known_error": "In our tests on 74 crystals, none a known magnet or with a U, 83 quadrupole couplings lay typically 10% from the measured ones, but small ones can be far off, and in four salts with nearly degenerate d orbitals Fe's Mössbauer splittings were mostly 1.6 to 3 times too large."}, "notes": ["The gradients are for atoms at rest. Vzz is the tensor's principal value of largest size. A coupling is the size of eQVzz/h, for the isotope's tabulated quadrupole moment Q (Stone, IAEA, INDC(NDS)-0833, 2021). A site's number counts its element's sites in the structure's order.", "The gradients are those of the magnetic state, whose order, uneven filling of the orbitals or slight distortion can give a site a gradient or an asymmetry that the structure's symmetry forbids. Where it makes a site's atoms differ, the largest is given. An NQR line leaves out the hyperfine field of that order, which would split it.", "The remaining notes are on the crystal's structure and ground state.", "In our tests on five chlorides and bromides, the gap in r²SCAN with a U was up to 1.5 eV too narrow.", "r²SCAN+U+rVV10 can choose the wrong magnetic order, or give one to a crystal that really has none."], "values": {"sites": {"Na": {"Vzz_1e21_V_per_m2": -0.46, "asymmetry": 0.0, "isotope": "23Na", "quadrupole_coupling_size_MHz": 1.16, "highest_NQR_line_MHz": 0.582}, "Mn": {"Vzz_1e21_V_per_m2": 0.69, "asymmetry": 0.27, "isotope": "55Mn", "quadrupole_coupling_size_MHz": 5.47, "highest_NQR_line_MHz": 1.62}, "Br1": {"Vzz_1e21_V_per_m2": -3.22, "asymmetry": 0.0, "Vzz_axis": "along c", "isotope": "79Br", "quadrupole_coupling_size_MHz": 24.0, "highest_NQR_line_MHz": 12.0}, "Br2": {"Vzz_1e21_V_per_m2": -13.1, "asymmetry": 0.02, "Vzz_axis": "towards a neighbouring Na", "isotope": "79Br", "quadrupole_coupling_size_MHz": 98.0, "highest_NQR_line_MHz": 49.0}}}, "structure": {"cell": {"a": 7.788, "c": 20.719}, "sites": [["Na", "6c", 0, 0, 0.3379], ["Mn", "9d", 0.5, 0, 0.5], ["Br", "6c", 0, 0, 0.0932], ["Br", "18h", 0.1616, 0.8384, 0.2402]], "relaxed_in": "r²SCAN+U+rVV10 (U = 1.7 eV on Mn)", "starting_structure": "a calculated one, made by putting other elements into a structure from the Materials Project or the Crystallography Open Database and relaxing it with the learned potential PET-OMat"}, "ground_state": {"method": "r²SCAN+U+rVV10", "program": "dft", "energy_above_hull_meV_per_atom": 21, "magnetic_order": "antiferromagnetic"}, "notes_on_the_results": {"notes": ["By Löwdin's projections, Br1's p orbital along the axis of Vzz holds 1.88 electrons, and the two across it 1.86 each on average; Br2's p orbital along the axis of Vzz holds 1.94 electrons, and the two across it 1.86 each on average. These counts move charge from anions to cations, so they compare only between sites with like neighbours, and to about 0.03 electron. In our tests an imbalance of under 0.2 electron followed the gradient poorly."]}, "run_times": {"this_property": ["r²SCAN+U+rVV10 single point with electric field gradients (26 atoms, 64 k-points, spin-polarised): 44 s on 16 vCPUs (Intel Xeon).", "r²SCAN+U+rVV10 single point (26 atoms, 64 k-points, spin-polarised): 2.6 min on 16 vCPUs (Intel Xeon).", "Together these used 53 vCPU-minutes."]}}